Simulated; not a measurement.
{"formula": "PtAlRhO6", "space_group": "P-31c", "property": "relaxed structure and formation energy", "method": {"name": "r²SCAN", "program": "our DFT code", "known_error": "On oxides and halides in our tests, it missed measured formation enthalpies by 0.07 eV per atom and volumes by 1% on average. Its competing phases and elements may have used any of our builds. Put on one zero, their energies agreed within 0.13 meV per atom in nine of ten, but about one magnetic run in fifty ended in another state."}, "notes": ["A learned potential took the relaxation's first steps, and DFT finished it. No distortion of lower symmetry was looked for, except any that an order of spins or orbitals brings, so the crystal may be unstable against one.", "The values with spin–orbit coupling rest on a further run, with no atom moved and the spins started along c. All the others leave it out. In our tests on six compounds, our DFT code and VASP differed by 0.01 eV per atom on average in the coupling's effect on the formation energy.", "The hull is built from a list of measured and predicted phases of these elements, in the same method. Most of those were relaxed by a learned potential and then loosely by DFT, which in a few left the potential's cell as it was.", "In our tests the cohesive energies of 22 transition metals missed by 0.4 eV per atom on average, and a compound carries its elements' errors in proportion.", "The states at the Fermi level are averaged over about 0.1 eV.", "Through its 6 O, Pt shares edges with 3 Al, and corners with 6 Rh. Through its 6 O, Al shares edges with 3 Pt, and corners with 6 Rh. Through its 6 O, Rh shares corners with 6 Pt and 6 Al.", "The formation energy is relative to fcc Pt, fcc Al, fcc Rh and O₂ molecules.", "Our list of phases has no other structure of this formula, so none was compared.", "Without a U, r²SCAN can turn an insulating oxide or halide with moments into a metal.", "The magnetic orders were compared without spin–orbit coupling, which is strong on Rh, and can change which is lowest.", "r²SCAN can give a metal moments that are too large, or that the real one lacks, and can choose the wrong order."], "caution": "Some of these results are doubtful; see the notes after them.", "values": {"formation_energy_eV_per_atom": -1.367, "energy_above_hull_meV_per_atom": 81, "cohesive_energy_eV_per_atom": 4.9, "band_gap_eV": 0.0, "states_at_fermi_level_per_eV_per_atom": 0.21, "unenhanced_sommerfeld_coefficient_mJ_per_K2_per_mol_of_atoms": 0.49, "density_g_per_cm3": 7.91, "volume_Å3_per_atom": 9.82, "magnetic_order": "ferromagnetic", "kind_of_order_is_decided_in_this_method": true, "net_moment_μB_per_formula_unit": 2.0, "formation_energy_with_spin_orbit_eV_per_atom": -1.379, "band_gap_with_spin_orbit_eV": 0.0, "states_at_fermi_level_with_spin_orbit_per_eV_per_atom": 0.24, "dimensions_of_bonding": 3, "is_polar": false, "nearest_neighbours_Å": {"Al–O": 1.88, "Pt–O": 1.98, "Rh–O": 1.98}, "neighbours": {"Pt": "6 O at 1.98 Å [PtO₆ octahedron, angles 82 to 96°]", "Al": "6 O at 1.88 Å [AlO₆ octahedron, angles 86 to 93°]", "Rh": "6 O at 1.98 Å [RhO₆ octahedron, angles 86 to 94°]", "O": "1 Al at 1.88 Å, 1 Pt at 1.98 Å and 1 Rh at 1.98 Å"}, "shortest_distances_of_other_pairs_Å": {"Pt–Al": 2.85, "Pt–Rh": 3.54, "Al–Rh": 3.54}, "lowest_mixture_of_other_formulas": [{"formula": "PtO2", "space_group": "Pnnm", "share_of_atoms": 0.333, "formation_energy_eV_per_atom": -0.625, "structure_is_from": "the Materials Project"}, {"formula": "RhO2", "space_group": "P4_2/mnm", "share_of_atoms": 0.333, "formation_energy_eV_per_atom": -0.956, "structure_is_from": "the Materials Project"}, {"formula": "Al2O3", "space_group": "R-3c", "share_of_atoms": 0.278, "formation_energy_eV_per_atom": -3.308, "structure_is_from": "the Materials Project"}, {"formula": "O2", "space_group": "C2/m", "share_of_atoms": 0.056, "formation_energy_eV_per_atom": -0.028, "structure_is_from": "the Materials Project"}], "energy_above_that_mixture_meV_per_atom": 81}, "structure": {"cell": {"a": 4.939, "c": 8.368}, "sites": [["Pt", "2c", "1/3", "2/3", 0.25], ["Al", "2d", "2/3", "1/3", 0.25], ["Rh", "2b", 0, 0, 0], ["O", "12i", 0.0171, 0.347, 0.6275]], "relaxed_in": "r²SCAN", "before_relaxation": {"source": "a calculated one from the Alexandria database", "space_group": "P-31c", "cell": {"a": 5.012, "c": 8.418}, "sites": [["Pt", "2c", "1/3", "2/3", 0.25], ["Al", "2d", "2/3", "1/3", 0.25], ["Rh", "2b", 0, 0, 0], ["O", "12i", 0.0185, 0.3492, 0.6272]]}}, "notes_on_the_results": {"notes": ["The Rh ions lie on a symmetry axis and, by a rough count from the net moment, may have their d level partly filled, and no run started from a Jahn–Teller distortion that alternates from ion to ion. So r²SCAN could have missed a gap that needs such a distortion, or an order of the orbitals or charges.", "It has no gap, as the valence and conduction bands overlap, by at least 0.52 eV.", "With spin–orbit coupling it has no gap, as the valence and conduction bands, of both spins together, overlap by at least 0.56 eV. Without it there is none, as they overlap by at least 0.52 eV. The two overlaps come from different k-points, so a change in them needn't all be the coupling's."]}, "run_times": {"relaxation_and_ground_state": ["The learned potential PET-MAD, first guess at the structure, which DFT may not use (18 atoms): 14 s on 4 vCPUs (Intel Xeon).", "Our DFT code, r²SCAN single point, 5 runs (18 atoms): from 7 s (144 k-points, light settings) to 17 s (144 k-points, spin-polarised, light settings) on 4 vCPUs (AMD EPYC), summing to 56 s.", "Our DFT code, r²SCAN single point, 6 runs (spin-polarised): from 7 s (18 atoms, 144 k-points, light settings) to 37 s (36 atoms, 300 k-points) on 16 vCPUs, summing to 99 s.", "Our DFT code, r²SCAN relaxation, 2 runs (spin-polarised): 11 s (18 atoms, 320 k-points, 7 steps) and 69 s (36 atoms, 300 k-points, 5 steps) on 16 vCPUs (AMD EPYC).", "Our DFT code, r²SCAN single point with band energies, 5 runs (18 atoms, 600 k-points, spin-polarised): from 10 s (bands at 19 k-points) to 39 s (bands at 474 k-points) on 16 vCPUs, summing to 1.7 min.", "Our DFT code, r²SCAN single point with density of states (18 atoms, 144 k-points, 1,152-point k-mesh for the density of states, spin-polarised): 8 s on 16 vCPUs (AMD EPYC).", "Our DFT code, r²SCAN+SOC single point with density of states (18 atoms, 144 k-points, 1,152-point k-mesh for the density of states): 41 s on 16 vCPUs (Intel Xeon).", "Our DFT code, r²SCAN+SOC single point with band energies (18 atoms, 144 k-points, bands at 19 k-points): 21 s on 16 vCPUs (Intel Xeon).", "Together these used 99 vCPU-minutes."]}}